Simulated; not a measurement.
{"formula": "MgTiRh4Zn2", "space_group": "P4/mmm", "property": "relaxed structure and formation energy", "method": {"name": "r²SCAN", "program": "dft", "known_error": "On alloys and other crystals with few anions or none in our tests, it missed measured formation enthalpies by 0.05 eV per atom and volumes by 1.5% on average. Its competing phases and elements may have used any of our builds. Put on one zero, their energies agreed within 0.13 meV per atom in nine of ten, but about one magnetic run in fifty ended in another state."}, "notes": ["A learned potential took the relaxation's first steps, and DFT finished it. No distortion of lower symmetry was looked for, except any that an order of spins or orbitals brings, so the crystal may be unstable against one.", "The hull is built from a list of measured and predicted phases of these elements, in the same method. Most of those were relaxed by a learned potential and then loosely by DFT, which in a few left the potential's cell as it was.", "In our tests the cohesive energies of 22 transition metals missed by 0.4 eV per atom on average, and a compound carries its elements' errors in proportion.", "The states at the Fermi level are averaged over about 0.1 eV.", "A label such as Zn1 counts that element's sites, in the structure's order.", "The formation energy is relative to hcp Mg, ω-Ti (lower in r²SCAN than its usual form), fcc Rh and hcp Zn.", "Our list of phases has no other structure of this formula, so none was compared."], "structure": {"cell": {"a": 4.27, "c": 6.078}, "sites": [["Mg", "1a", 0, 0, 0], ["Ti", "1d", 0.5, 0.5, 0.5], ["Rh", "4i", 0, 0.5, 0.2546], ["Zn", "1b", 0, 0, 0.5], ["Zn", "1c", 0.5, 0.5, 0]], "relaxed_in": "r²SCAN", "before_relaxation": {"source": "a calculated one from the Open Quantum Materials Database", "space_group": "P4/mmm", "cell": {"a": 4.314, "c": 6.125}, "sites": [["Mg", "1a", 0, 0, 0], ["Ti", "1d", 0.5, 0.5, 0.5], ["Rh", "4i", 0, 0.5, 0.2554], ["Zn", "1b", 0, 0, 0.5], ["Zn", "1c", 0.5, 0.5, 0]]}}, "values": {"formation_energy_eV_per_atom": -0.686, "energy_above_hull_meV_per_atom": 0, "cohesive_energy_eV_per_atom": 4.57, "band_gap_eV": 0.0, "states_at_fermi_level_per_eV_per_atom": 0.36, "unenhanced_sommerfeld_coefficient_mJ_per_K2_per_mol_of_atoms": 0.84, "density_g_per_cm3": 9.21, "volume_Å3_per_atom": 13.86, "magnetic_order": "none", "dimensions_of_bonding": 3, "is_polar": false, "nearest_neighbours_Å": {"Rh–Zn": 2.6, "Ti–Rh": 2.6, "Mg–Rh": 2.64}, "neighbours": {"Mg": "8 Rh at 2.64 Å and 6 Zn (4 at 3.02 and 2 at 3.04 Å)", "Ti": "8 Rh at 2.60 Å and 6 Zn (4 at 3.02 and 2 at 3.04 Å)", "Rh": "2 Ti at 2.60 Å, 4 Zn (2 at 2.60 and 2 at 2.64 Å), 2 Mg at 2.64 Å and 6 Rh (1 at 2.98, 4 at 3.02 and 1 at 3.09 Å)", "Zn1": "8 Rh at 2.60 Å, 4 Ti at 3.02 Å and 2 Mg at 3.04 Å", "Zn2": "8 Rh at 2.64 Å, 4 Mg at 3.02 Å and 2 Ti at 3.04 Å"}, "lowest_mixture_of_other_formulas": [{"formula": "TiRh4Zn3", "space_group": "P4/mmm", "share_of_atoms": 0.667, "formation_energy_eV_per_atom": -0.679, "structure_is_from": "OQMD"}, {"formula": "Mg3TiRh4", "space_group": "P4/mmm", "share_of_atoms": 0.333, "formation_energy_eV_per_atom": -0.688, "structure_is_from": "OQMD"}], "energy_above_that_mixture_meV_per_atom": -5}, "notes_on_the_results": {"notes": ["No lower state came from starting with parallel spins."]}, "run_times": {"relaxation_and_ground_state": ["The learned potential PET-MAD, first guess at the structure, which DFT may not use (8 atoms): 11 s on 4 vCPUs (Intel Xeon).", "r²SCAN single point, 5 runs (8 atoms): from 7 s (256 k-points, light settings) to 13 s (768 k-points) on 4 vCPUs (AMD EPYC), summing to 51 s.", "r²SCAN relaxation (8 atoms, 360 k-points, 6 steps): 17 s on 4 vCPUs (AMD EPYC).", "r²SCAN relaxation (8 atoms, 768 k-points, 4 steps): 10 s on 16 vCPUs (AMD EPYC).", "r²SCAN single point with band energies (8 atoms, 392 k-points, bands at 193 k-points): 17 s on 4 vCPUs (AMD EPYC).", "Together these used 9.1 vCPU-minutes."]}}